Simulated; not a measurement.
{"material": "amorphous SiO₂/largely crystalline HfO₂ with an oxide layer of 75% V and 25% La", "family": "dipole layers between amorphous silica and largely crystalline hafnia", "design": {"dopant": "La", "codopant": "V", "share": 75}, "added_cations_1e14_per_cm2": {"La": 1.81, "V": 5.44}, "method": "Learned potentials made this structure. NEP89 quenched the two films, and PET-MAD relaxed them, and then, with every mass set to 25 u, melted the middle of the stack at 5000 K, held it at 3200 K for 4.5 ps, cooled it to 1400 K in 9 ps and then to 100 K, and relaxed it. r²SCAN at 500 eV (PAW, Γ point, dipole correction) then relaxed it for up to 12 steps, towards 0.12 eV/Å. Atoms tagged 0 stayed where the potentials put them, and those tagged 2 moved as one body. The undoped stacks' and crystalline oxides' values were calculated beforehand in the DFT code, with the same PAW files. A threshold shift is the vacuum step of a blank, which is the same stack with a layer of HfO₂, less this stack's.", "check_against_measurements": "This method missed its check: for six elements, differences between mean shifts were 0.32 V off, where 0.25 was allowed and predicting no change gives 0.44. That supports a large change's direction, and not its size. The other quantities are unchecked. No measured shift was compared for V.", "limits": "There is no silicon channel, gate metal or fixed charge, and the layer was put at the interface by hand. The potentials have no explicit long-range electrostatics. PET-MAD's energies favour large dipoles more than r²SCAN's do, so it probably exaggerates differences between layers. The slab's free faces can set its gap. The melt's height is fixed by an assumed volume for each oxide, which the added thickness mostly repeats.", "note": "This is one small glass. Its step scatters from glass to glass by 0.6 to 1.2 V, depending on the layer, so only the mean of many is a prediction. A state's shares are as the DFT code divides it among the atoms, and another division would give other shares.", "zero_of_the_shifts": "The blank only adds HfO₂ to HfO₂, which should shift nothing, yet its vacuum step lies 0.26 ± 0.05 V from that of the stack with no layer, for an unknown cause. So the zero of these shifts is unsure by about that much, and those from the blank were mostly more negative than the measured ones.", "threshold_shift_of_all_cells_V": {"mean": -0.343, "standard_error": 0.073, "cells": 127, "mean_from_the_stack_with_no_layer": -0.077}, "r2SCAN": {"vacuum_step_hafnia_less_silica_eV": -1.397, "slab_gap_eV": 2.132, "highest_filled_state_shares": {"O": 0.94, "Si": 0.01, "Hf": 0.01, "La": 0.02, "V": 0.02}, "lowest_empty_state_shares": {"O": 0.25, "Si": 0.0, "Hf": 0.04, "La": 0.0, "V": 0.7}, "threshold_shift_V": 0.663, "largest_force_left_eV_per_angstrom": 0.198, "dopants": {"La": {"effective_coordination_number": 5.38, "oxygen_bond_angstrom": 2.419, "share_of_its_oxygens_on_Si": 0.3, "share_of_its_oxygens_on_Hf": 0.3}, "V": {"effective_coordination_number": 3.98, "oxygen_bond_angstrom": 1.738, "share_of_its_oxygens_on_Si": 0.04, "share_of_its_oxygens_on_Hf": 0.71}}, "Si_O_Si_bridges": 45, "oxygens_on_one_Si": 6, "O_O_bonds": 0}, "structure_from_the_learned_potentials": {"cell_angstrom": [10.5, 10.5, 30.0], "elements": "O O Si O O O O O O O Si O O O Si Si O O Si Si O O Si Si O O Si O Si Si O Si Si Si Si Si O Si Si O Si O Si O O O O O Si O O O O O O Si O O O O O O O Si O O Si O O O O O O Hf Hf Hf O O O Hf O O O O O Hf O O O Hf Hf Hf O O O Hf O O O O O Hf O O O O O O O Hf O O O O Hf O Hf O O Hf Hf O O O Hf O O O O O Hf O Hf Hf Hf Hf O Hf O O O Hf O Hf O O O O O O O O La V La V O V O O V O O V O V O O O O", "tags": "10100010110100101111011010000011100011111111101011110000100000100001011122112221211122111112122221211212212122121111121221112222222111121112222111111111111111111111111111", "positions_angstrom": [[8.478, 8.892, 10.046], [10.096, 2.97, 6.158], [1.178, 9.809, 11.442], [10.276, 7.886, 8.281], [8.275, 9.634, 7.638], [0.673, 5.413, 7.4], [8.335, 4.939, 10.385], [6.567, 9.819, 5.493], [1.211, 6.165, 9.784], [3.522, 1.426, 10.96], [7.968, 6.648, 6.507], [2.663, 7.592, 15.062], [10.433, 0.871, 7.703], [6.603, 4.826, 8.499], [6.417, 7.595, 12.013], [10.237, 1.318, 6.148], [6.862, 1.881, 16.277], [8.1, 2.251, 10.069], [7.568, 1.451, 11.376], [2.176, 5.419, 10.86], [8.426, 7.992, 5.651], [4.18, 0.226, 13.29], [6.125, 3.511, 12.629], [3.906, 7.888, 8.057], [3.425, 6.422, 11.153], [9.047, 0.356, 5.524], [1.273, 0.52, 8.534], [5.052, 3.951, 6.677], [8.095, 9.594, 6.025], [8.754, 8.41, 8.59], [6.385, 4.239, 14.022], [3.701, 8.019, 11.068], [3.127, 2.506, 9.804], [2.573, 0.771, 5.994], [4.541, 2.48, 7.128], [5.128, 10.182, 6.158], [5.011, 8.396, 11.958], [0.021, 4.323, 12.679], [8.852, 9.282, 11.554], [7.712, 8.506, 12.37], [6.783, 5.231, 10.108], [6.514, 6.761, 10.608], [4.676, 1.143, 12.07], [2.815, 4.004, 10.345], [0.473, 3.348, 13.855], [2.347, 10.496, 7.429], [7.442, 2.561, 12.537], [4.578, 6.407, 7.908], [9.108, 3.547, 10.08], [10.169, 3.468, 11.296], [6.378, 6.735, 13.358], [5.958, 4.325, 11.211], [7.896, 7.128, 8.076], [5.435, 1.147, 6.84], [3.135, 2.264, 6.332], [9.962, 4.317, 7.12], [6.07, 0.79, 11.284], [4.354, 2.448, 8.735], [2.32, 7.533, 7.818], [6.473, 6.124, 6.15], [8.878, 5.3, 6.397], [1.109, 0.936, 5.313], [4.051, 8.465, 9.55], [0.96, 6.769, 8.294], [9.624, 3.639, 8.567], [4.681, 8.892, 7.043], [5.628, 5.337, 7.301], [1.788, 1.958, 9.101], [3.78, 10.468, 5.234], [10.373, 8.888, 11.85], [4.084, 2.262, 15.777], [1.048, 10.06, 9.805], [5.804, 5.692, 22.755], [7.059, 2.19, 24.337], [8.71, 3.986, 19.293], [6.125, 2.24, 20.583], [8.527, 5.694, 22.942], [5.805, 2.191, 22.755], [5.767, 0.441, 24.711], [3.668, 7.414, 19.141], [5.765, 7.447, 24.711], [0.872, 2.112, 16.311], [4.706, 0.584, 20.934], [4.385, 5.551, 19.367], [0.512, 3.943, 24.703], [9.644, 7.442, 23.23], [9.291, 5.26, 13.224], [1.82, 7.402, 20.153], [7.545, 2.219, 19.063], [6.114, 9.238, 20.549], [7.668, 5.635, 14.272], [7.061, 9.189, 24.337], [10.065, 2.232, 19.174], [3.28, 2.193, 22.951], [5.808, 9.188, 22.753], [9.642, 3.942, 23.229], [0.513, 0.442, 24.704], [2.377, 7.046, 17.624], [8.529, 9.192, 22.943], [4.635, 3.725, 21.082], [5.388, 4.338, 16.915], [4.391, 7.445, 23.241], [4.484, 9.284, 19.217], [8.209, 7.441, 24.76], [2.954, 3.943, 24.763], [2.463, 8.84, 11.651], [5.766, 3.945, 24.712], [1.878, 4.188, 20.658], [8.206, 3.942, 24.755], [1.804, 9.191, 24.336], [9.878, 3.921, 21.108], [0.512, 7.442, 24.704], [5.161, 7.138, 17.534], [4.885, 2.448, 18.751], [6.078, 5.783, 20.65], [0.451, 8.476, 16.367], [0.765, 2.381, 20.718], [0.555, 5.686, 22.747], [9.584, 3.901, 17.245], [1.805, 5.69, 24.335], [7.061, 5.692, 24.336], [10.387, 9.747, 18.854], [4.589, 7.454, 21.069], [7.309, 0.403, 20.869], [9.642, 0.443, 23.231], [3.277, 9.195, 22.951], [2.953, 0.443, 24.766], [3.278, 5.694, 22.949], [0.552, 2.19, 22.749], [8.208, 0.441, 24.758], [4.393, 0.443, 23.242], [10.08, 0.452, 21.084], [0.684, 10.458, 16.938], [0.505, 9.012, 20.602], [8.764, 0.581, 19.351], [4.394, 3.945, 23.24], [7.417, 6.098, 16.166], [3.41, 3.763, 19.37], [9.904, 7.464, 21.159], [0.554, 9.188, 22.749], [8.525, 2.192, 22.942], [1.806, 2.192, 24.335], [2.952, 7.443, 24.764], [0.578, 5.803, 20.62], [8.657, 0.357, 11.783], [2.063, 10.419, 15.464], [7.192, 9.873, 18.566], [7.213, 4.034, 20.836], [2.296, 9.999, 20.744], [9.904, 5.582, 19.148], [1.858, 3.992, 17.965], [8.998, 0.413, 17.066], [4.137, 9.502, 15.237], [7.222, 0.1, 16.876], [2.096, 1.807, 14.006], [0.656, 3.813, 16.734], [5.209, 0.363, 17.109], [5.26, 2.11, 16.895], [1.324, 5.211, 12.211], [0.927, 5.432, 15.876], [1.516, 7.114, 16.167], [2.4, 10.455, 18.154], [7.086, 5.35, 18.761], [3.272, 0.207, 19.634], [4.781, 2.628, 12.783], [6.169, 5.752, 17.317], [2.563, 1.89, 19.877], [1.218, 0.593, 12.357], [6.937, 9.543, 15.695], [7.057, 7.51, 20.531]]}, "structure_after_r2SCAN": {"cell_angstrom": [10.5, 10.5, 30.0], "elements": "O O Si O O O O O O O Si O O O Si Si O O Si Si O O Si Si O O Si O Si Si O Si Si Si Si Si O Si Si O Si O Si O O O O O Si O O O O O O Si O O O O O O O Si O O Si O O O O O O Hf Hf Hf O O O Hf O O O O O Hf O O O Hf Hf Hf O O O Hf O O O O O Hf O O O O O O O Hf O O O O Hf O Hf O O Hf Hf O O O Hf O O O O O Hf O Hf Hf Hf Hf O Hf O O O Hf O Hf O O O O O O O O La V La V O V O O V O O V O V O O O O", "tags": "10100010110100101111011010000011100011111111101011110000100000100001011122112221211122111112122221211212212122121111121221112222222111121112222111111111111111111111111111", "positions_angstrom": [[8.431, 8.878, 10.051], [10.096, 2.97, 6.158], [1.153, 9.747, 11.382], [10.276, 7.886, 8.281], [8.275, 9.634, 7.638], [0.673, 5.413, 7.4], [8.382, 4.893, 10.379], [6.567, 9.819, 5.493], [1.203, 6.188, 9.795], [3.548, 1.552, 11.01], [7.968, 6.648, 6.507], [2.576, 7.438, 14.654], [10.433, 0.871, 7.703], [6.603, 4.826, 8.499], [6.384, 7.504, 11.931], [10.237, 1.318, 6.148], [6.728, 1.768, 15.879], [8.334, 2.139, 10.134], [7.675, 1.377, 11.402], [2.215, 5.464, 10.837], [8.426, 7.992, 5.651], [4.252, 0.215, 13.145], [6.301, 3.482, 12.653], [3.906, 7.888, 8.057], [3.475, 6.462, 11.082], [9.047, 0.356, 5.524], [1.273, 0.52, 8.534], [5.052, 3.951, 6.677], [8.095, 9.594, 6.025], [8.754, 8.41, 8.59], [6.636, 4.256, 14.009], [3.723, 8.059, 11.018], [3.129, 2.543, 9.795], [2.573, 0.771, 5.994], [4.541, 2.48, 7.128], [5.128, 10.182, 6.158], [5.062, 8.444, 11.877], [0.092, 4.451, 12.699], [8.859, 9.127, 11.577], [7.802, 8.199, 12.382], [6.83, 5.175, 10.092], [6.496, 6.71, 10.524], [4.779, 1.198, 12.011], [2.82, 4.054, 10.291], [0.564, 3.536, 13.971], [2.347, 10.496, 7.429], [7.586, 2.496, 12.552], [4.578, 6.407, 7.908], [9.212, 3.522, 10.116], [10.277, 3.522, 11.35], [6.143, 6.624, 13.237], [6.067, 4.26, 11.221], [7.896, 7.128, 8.076], [5.435, 1.147, 6.84], [3.135, 2.264, 6.332], [9.962, 4.317, 7.12], [6.138, 0.847, 11.178], [4.354, 2.448, 8.735], [2.32, 7.533, 7.818], [6.473, 6.124, 6.15], [8.878, 5.3, 6.397], [1.109, 0.936, 5.313], [4.058, 8.53, 9.517], [0.96, 6.769, 8.294], [9.624, 3.639, 8.567], [4.681, 8.892, 7.043], [5.628, 5.337, 7.301], [1.788, 1.942, 9.138], [3.78, 10.468, 5.234], [10.398, 8.76, 11.79], [3.952, 2.426, 15.518], [1.039, 10.001, 9.755], [5.795, 5.972, 22.232], [7.05, 2.47, 23.813], [8.647, 4.229, 18.788], [6.086, 2.522, 20.083], [8.518, 5.974, 22.418], [5.796, 2.47, 22.231], [5.758, 0.721, 24.188], [3.558, 7.75, 18.682], [5.756, 7.727, 24.187], [0.728, 1.898, 15.886], [4.645, 0.902, 20.505], [4.381, 5.913, 18.808], [0.503, 4.222, 24.179], [9.634, 7.722, 22.706], [9.324, 5.352, 13.132], [1.796, 7.765, 19.745], [7.505, 2.475, 18.563], [6.09, 9.465, 20.07], [7.682, 5.834, 14.148], [7.052, 9.469, 23.813], [10.026, 2.495, 18.698], [3.27, 2.473, 22.427], [5.798, 9.467, 22.23], [9.632, 4.222, 22.705], [0.504, 0.722, 24.18], [2.225, 7.046, 17.29], [8.52, 9.471, 22.419], [4.64, 4.032, 20.429], [4.732, 4.785, 16.634], [4.382, 7.725, 22.717], [4.385, 9.594, 18.903], [8.199, 7.72, 24.236], [2.944, 4.222, 24.239], [2.489, 8.855, 11.636], [5.756, 4.224, 24.188], [1.867, 4.555, 19.756], [8.197, 4.222, 24.232], [1.795, 9.471, 23.813], [9.929, 4.228, 20.581], [0.502, 7.722, 24.18], [4.933, 7.598, 16.994], [4.859, 2.504, 18.211], [6.016, 5.997, 20.153], [0.323, 8.51, 15.889], [0.793, 2.694, 20.156], [0.546, 5.966, 22.223], [9.501, 3.916, 16.617], [1.796, 5.97, 23.812], [7.051, 5.972, 23.813], [10.25, 9.949, 18.397], [4.556, 7.692, 20.584], [7.258, 0.659, 20.366], [9.633, 0.723, 22.707], [3.268, 9.475, 22.427], [2.943, 0.723, 24.242], [3.268, 5.974, 22.426], [0.542, 2.47, 22.225], [8.199, 0.721, 24.234], [4.384, 0.723, 22.718], [9.998, 0.744, 20.581], [0.699, 10.428, 16.506], [0.51, 9.327, 20.124], [8.707, 0.833, 18.873], [4.384, 4.224, 22.716], [7.074, 6.292, 15.93], [3.419, 4.07, 18.454], [9.882, 7.767, 20.628], [0.545, 9.467, 22.225], [8.516, 2.471, 22.419], [1.797, 2.472, 23.811], [2.942, 7.722, 24.24], [0.51, 6.09, 20.038], [8.592, 0.17, 11.918], [2.242, 10.291, 15.198], [7.111, 10.084, 18.1], [7.259, 4.274, 20.392], [2.146, 10.613, 20.476], [9.818, 5.823, 18.568], [1.827, 3.965, 17.068], [8.949, 0.418, 16.509], [4.241, 9.081, 14.8], [7.264, 0.07, 16.366], [2.215, 1.67, 13.847], [0.505, 3.745, 15.957], [4.921, 0.174, 16.57], [5.1, 1.835, 16.509], [1.42, 5.274, 12.226], [0.608, 5.639, 15.475], [1.381, 7.132, 15.788], [2.278, 10.433, 17.902], [6.873, 5.463, 18.292], [3.19, 0.553, 19.26], [4.955, 2.616, 12.82], [5.748, 6.044, 17.018], [2.564, 2.256, 19.186], [1.116, 0.557, 12.252], [6.904, 9.456, 15.23], [7.003, 7.734, 19.993]]}, "run_times": ["melt and quench of 2 cells with the learned potential PET-MAD, 64 runs (170 atoms): 3,049 to 9,246 s each on 4 vCPUs (AMD EPYC).", "r²SCAN relaxation, 128 runs (170 atoms): 120 to 1,245 s each on 16 vCPUs (AMD EPYC, Intel Xeon).", "HSE06 single point, 4 runs (170 atoms): 857 to 1,393 s each on 16 vCPUs (AMD EPYC, Intel Xeon)."]}